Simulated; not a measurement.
{"formula": "AuSbTe", "space_group": "P2_1/c", "property": "plasma frequency and Fermi velocity", "method": {"name": "r²SCAN+rVV10", "program": "The DFT code and BoltzTraP2 26.3.1", "known_error": "In our tests on 28 metals, its plasma frequencies missed the measured ones by 13% in the median and were mostly too high, most of all in the magnets Fe and FeSn, at 1.7 and 2.6 times the measured."}, "caution": "Some of these results are doubtful; see the notes after them.", "structure": {"cell": {"a": 6.491, "b": 8.512, "c": 6.478, "beta": 101.37}, "sites": [["Au", "4e", 0.245, 0.011, 0.2368], ["Sb", "4e", 0.3719, 0.1144, 0.6316], ["Te", "4e", 0.1647, 0.6108, 0.336]], "relaxed_in": "r²SCAN+rVV10", "starting_structure": "a calculated one from the Alexandria database"}, "values": {"plasma_frequency_eV": null, "rms_fermi_velocity_1e5_m_per_s": null, "resistivity_times_mean_free_path_1e-16_ohm_m2": null}, "ground_state": {"method": "r²SCAN+rVV10", "program": "dft", "energy_above_hull_meV_per_atom": 39, "magnetic_order": "none"}, "notes_on_the_results": {"notes": ["BoltzTraP2 interpolated the bands from 3540 irreducible k-points. The sums over the Fermi surface are at 300 K, without spin–orbit coupling. The plasma frequency is Drude's, unscreened. All electrons are taken to have one mean free path λ, which isn't calculated. Correlations that make electrons heavier are left out. The figures below failed a check, so they are only a guide, and aren't given as values.", "The plasma frequency is 0.45 eV at 5° from [101], 0.32 at 5° from [10−1] and 0.24 along b, with a root mean square of 0.35. The root-mean-square velocity is 2.65 × 10⁵ m/s. On their own k-mesh, these sums have 0.019 states per eV and atom at the Fermi level.", "The resistivity times λ is 888 × 10⁻¹⁶ Ω m² at 12° from [101], 1300 at 12° from [10−1] and 2100 along b, with a harmonic mean of 1200. A product of over 999 isn't given as a value, since it is only rough, and the k-mesh's noise can make it far too low.", "With under 0.02 states per eV and atom at the Fermi level the sums are unsure, since the k-meshes may miss or misjudge such small pockets of carriers. The valence and conduction bands overlap by next to nothing, if at all, so the number of carriers depends strongly on the temperature.", "The remaining notes are on the crystal's structure and ground state.", "The crystal lies 39 meV per atom above another structure of this formula, one from OQMD in space group C2/c.", "The ground state's bands, in r²SCAN+rVV10, touch or overlap only slightly, and that functional can close a real gap.", "Spin–orbit coupling takes the ground state's density of states at the Fermi level from 0.02 to 0.05 per eV per atom."]}, "run_times": {"this_property": ["r²SCAN+rVV10 single point with band energies, 11 runs (12 atoms, 60 k-points): from 18 s (bands at 72 k-points) to 2.0 min (bands at 1,180 k-points) on 16 vCPUs (Intel Xeon), summing to 13 min.", "BoltzTraP2, band interpolation and Boltzmann transport, 4 runs (12 atoms, 4 bands): from 2 s (72 irreducible k-points) to 7 s (1,290 irreducible k-points) on 4 vCPUs (Intel Xeon), summing to 13 s.", "BoltzTraP2, band interpolation and Boltzmann transport (12 atoms, 4 bands, 3,540 irreducible k-points): 26 s on 32 vCPUs (AMD EPYC).", "Together these used 3.7 vCPU-hours."]}}